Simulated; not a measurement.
{"formula": "CaFeTaO5", "space_group": "C2/c", "property": "effective masses", "method": {"name": "r²SCAN+U without spin–orbit coupling or phonons, as the bare bands' conductivity masses, averaged over each edge's carriers at 300 K", "program": "The DFT code and BoltzTraP2 26.3.1"}, "notes": ["A carrier's mass is the harmonic mean over directions.", "The distance to the next band is the least at one k-point, among the states within 0.1 eV of the edge.", "Spin–orbit coupling on its heavy atoms can change the masses markedly.", "The moments are held in their order, which a real crystal may have lost at 300 K. Another order, even of nearly the same energy, can halve or double a heavy mass.", "These masses can depend strongly on the U, and with the same U two codes differed by a quarter in one of our tests. Real carriers in such a crystal may hop as small polarons, which are left out.", "The remaining notes are on the crystal's structure and ground state.", "In our tests on oxides, the gap in r²SCAN with a U missed measured ones by 0.5 eV on average, and was about as often too wide as too narrow.", "r²SCAN+U can choose the wrong magnetic order, or give one to a crystal that really has none."], "caution": "Some of these results are doubtful; see the notes after them.", "values": {"electron_mass_mₑ": 6.5, "electron_masses_by_direction_mₑ": {"along [101]": 3.3, "at 5° from [10−1]": 11, "along b": 15}, "electron_density_of_states_mass_mₑ": 5.4, "effective_density_of_conduction_states_at_300_K_per_cm3": 3.2e+20, "distance_to_the_next_conduction_band_of_its_spin_eV": 0.0, "hole_mass_mₑ": 4.1, "hole_masses_by_direction_mₑ": {"along [101]": 1.5, "at 5° from [10−1]": 29, "along b": 31}, "hole_density_of_states_mass_mₑ": 7.6, "effective_density_of_valence_states_at_300_K_per_cm3": 5.2e+20, "distance_to_the_next_valence_band_of_its_spin_eV": 0.01}, "structure": {"cell": {"a": 6.805, "b": 9.145, "c": 7.462, "beta": 114.26}, "sites": [["Ca", "4e", 0, 0.328, 0.25], ["Fe", "4e", 0, 0.6836, 0.25], ["Ta", "4a", 0, 0, 0], ["O", "4e", 0, 0.0694, 0.25], ["O", "8f", 0.1046, 0.2008, 0.6013], ["O", "8f", 0.1944, 0.4492, 0.9184]], "relaxed_in": "r²SCAN+U (U = 2.5 eV on Fe)", "starting_structure": "a calculated one from the Open Quantum Materials Database"}, "ground_state": {"method": "r²SCAN+U", "program": "dft", "energy_above_hull_meV_per_atom": 47, "magnetic_order": "antiferromagnetic"}, "notes_on_the_results": {"notes": ["The magnetic cell is twice as large as the crystal's primitive cell. That folds the bands, so the next band can be the same one, brought from another wavevector."], "on_the_method": {"known_error": "We have no test on magnets or on bands as narrow as its electrons' and holes', whose masses depend strongly on the functional and the U, and whose real carriers often hop as small polarons."}}, "run_times": {"this_property": ["r²SCAN+U single point with band energies, 6 runs (32 atoms, 96 k-points, spin-polarised): from 33 s (bands at 1 k-point) to 3.1 min (bands at 320 k-points) on 16 vCPUs (AMD EPYC), summing to 11 min.", "BoltzTraP2, band interpolation and Boltzmann transport (32 atoms, 24 bands, 522 irreducible k-points): 12 s on 4 vCPUs (Intel Xeon).", "Together these used 2.9 vCPU-hours."]}}